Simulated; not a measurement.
{"formula": "PbLa2S4", "space_group": "I-42d", "property": "refractive index and optical absorption", "method": {"name": "r²SCAN by independent particles, moved to HSE06's gap, without excitons, local fields, phonons or spin–orbit coupling", "program": "dft", "known_error": "In our tests on 54 crystals with direct gaps over 1.2 eV, it missed the refractive index measured below the gap by 3% on average, while Abbe numbers were about a quarter too high, and absorption near the edge was often only half the measured."}, "notes": ["If p, d or f levels of Pb form a band edge, spin–orbit coupling mixes them, which can shrink the spread between polarisations. r²SCAN misplaces the f levels of La, so the transitions from or to them are unreliable.", "The onsets share the error of HSE06's gap. In our tests on 56 compounds of Tl, Pb or Bi, HSE06 without spin–orbit coupling missed the measured gap by 0.5 eV on average, and was usually too wide.", "Coordinates of k are in the reciprocal axes of the conventional cell.", "The remaining notes are on the crystal's structure and ground state.", "The gap in r²SCAN is typically 20 to 30% too narrow, by our tests.", "With spin–orbit coupling a gap in r²SCAN is usually too narrow, so it needn't be nearer the real one than the gap without."], "caution": "Some of these results are doubtful; see the notes after them.", "values": {"refractive_index_at_long_wavelengths": 2.82, "electronic_permittivity": 7.94, "refractive_index_at_589_nm": 3.06, "refractive_index_at_589_nm_by_polarisation": {"across c": 3.08, "along c": 3.01}, "birefringence_at_long_wavelengths": 0.041, "birefringence_at_589_nm": 0.065, "abbe_number": 9.5, "onset_of_direct_absorption_at_1_per_μm_eV": 3.11, "onset_above_band_gap_eV": 0.32, "onset_of_direct_absorption_at_10_per_μm_eV": 3.45, "direct_absorption_at_589_nm_per_μm": 0, "efficiency_of_an_ideal_solar_cell_0.5_μm_thick_by_direct_absorption_percent": 3.0}, "structure": {"cell": {"a": 8.831, "c": 8.785}, "sites": [["Pb", "4a", 0, 0, 0], ["La", "8d", 0.3642, 0.25, 0.125], ["S", "16e", 0.0739, 0.1748, 0.3085]], "relaxed_in": "r²SCAN", "starting_structure": "a calculated one from the Materials Project"}, "ground_state": {"method": "r²SCAN", "program": "dft", "energy_above_hull_meV_per_atom": 14, "magnetic_order": "none"}, "notes_on_the_results": {"notes": ["Every transition is moved up by 0.44 eV, which makes the least direct gap 3.07 eV, as in HSE06. The band gap in HSE06 is 2.78 eV, and without phonons nothing is absorbed between the two.", "The transition across r²SCAN's least direct gap, at a point near k = (0, 0, 0.33), is allowed: its Kane energy 2|p|²/m is 1.05 eV, as a mean over polarisations (1.6 across c and 0.00 along c). That is summed over the 2 transitions within about 0.03 eV of the lowest.", "Some polarisation reaches 1 per μm at 3.09 eV, and at 3.21 eV all of them do, a spread of 0.12 eV. By axis, it is first reached at 3.09 eV across c and 3.21 eV along c.", "Up to 10 eV, the mean ε₂, smoothed by 0.1 eV, has a peak of 16 at 4.7 eV.", "Sunlight (AM1.5G) offers 3.2 mA/cm² above the band gap of 2.78 eV, of which a film 500 nm thick on a mirror, with no reflection at its front, absorbs 1.3 by direct transitions. With only the radiative loss of a perfect absorber with that gap, a film's efficiency would be 3.0%.", "Spin–orbit coupling, which is left out, narrows the least direct gap by 0.27 eV, and may move the onsets by as much.", "The remaining notes are on the crystal's structure and ground state.", "Learned potentials relaxed some other structures of this formula and put them higher, and DFT didn't calculate them, so one may still be lower."]}, "run_times": {"this_property": ["HSE06 single point with band energies (14 atoms, 3×3×3 k-mesh, bands at 7 k-points): 33 s on 16 vCPUs (Intel Xeon).", "r²SCAN single point with independent-particle optics (14 atoms, 4×4×4 k-mesh, 171 bands, k·p interpolation between the k-points): 2.1 min on 4 vCPUs (Intel Xeon).", "r²SCAN single point with independent-particle optics (14 atoms, 4×4×4 k-mesh, 1 k-point for the optics, 77 empty bands): 65 s on 4 vCPUs (Intel Xeon).", "Together these used 22 vCPU-minutes."]}}